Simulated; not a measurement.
{"formula": "Co4Ga3Al", "space_group": "P4/mmm", "property": "surface energy and work function", "of": {"face": "(1 1 0)", "termination": "Co4Ga3Al, with Co4Ga3Al at 2.03 Å beneath it as cut"}, "method": {"name": "r²SCAN on a slab", "program": "dft", "known_error": "In our r²SCAN tests on four faces of Fe and Ni, work functions were 0.25 to 1.0 eV too low, and Fe's mean surface energy matched measurement; other magnets' are untested."}, "notes": ["The slab was started in the crystal's magnetic order, and no other was tried at the face.", "The surface stress is rough: in our test on one face of a metal, it went from 0.8 to 1.9 N/m with the mesh and the thickness.", "The moments are sizes, for each element's outermost atoms, however deep those lie. Each is within a sphere whose radius is about 0.4 of its atom's shortest bond, so a change in that bond at the face changes the value by that alone.", "The slab is bare and stoichiometric. A learned potential (PET-OMat) chose its cut and starting positions, from which r²SCAN relaxed it. A reconstruction may have been missed, and no other thickness was tried.", "The remaining notes are on the crystal's structure and ground state.", "r²SCAN can give a metal moments that are too large, or that the real one lacks, and can choose the wrong order."], "structure": {"cell": {"a": 2.872, "c": 11.195}, "sites": [["Co", "2g", 0, 0, 0.1257], ["Co", "2g", 0, 0, 0.3747], ["Ga", "1c", 0.5, 0.5, 0], ["Ga", "2h", 0.5, 0.5, 0.2513], ["Al", "1d", 0.5, 0.5, 0.5]], "relaxed_in": "r²SCAN", "starting_structure": "a calculated one from the Alexandria database", "slab": {"atoms": 48, "thickness_A": 12.2, "surface_cell": {"a": 4.06, "b": 11.19, "gamma": 90.0}}}, "values": {"surface_energy_J_per_m2": 1.76, "work_function_eV": 4.88, "tensile_surface_stress_averaged_over_directions_N_per_m": 3.0, "outer_atoms_move_out_from_slab_middle_A": {"Co": -0.01, "Ga": 0.13, "Al": -0.03}, "moment_within_spheres_of_topmost_atoms_μB": {"Co": 1.32}, "their_moment_within_spheres_in_the_crystal_μB": {"Co": 0.68}}, "ground_state": {"method": "r²SCAN", "program": "dft", "energy_above_hull_meV_per_atom": 0, "magnetic_order": "antiferromagnetic"}, "notes_on_the_results": {"notes": ["The cut breaks 26.4 Co–Ga (2.46 to 2.47 Å), 17.6 Co–Co (2.87 Å), 13.2 Ga–Ga (2.87 Å), 8.8 Co–Al (2.47 Å) and 4.4 Al–Al (2.87 Å) bonds per nm², for the two new faces together."]}, "run_times": {"this_property": ["The learned potential PET-OMat, first guess at the structure, which DFT may not use (8 atoms): 8 s on 4 vCPUs (AMD EPYC).", "The learned potential PET-OMat, screening and relaxations of candidate slabs, 3 runs (at most 96 atoms): from 22 s (1 face) to 3.0 min (15 faces) on 16 vCPUs (AMD EPYC), summing to 3.9 min.", "r²SCAN relaxation in a fixed cell, 5 runs (spin-polarised, cell with vacuum): from 25 s (16 atoms, 81 k-points, 4 steps) to 3.3 min (48 atoms, 36 k-points, 5 steps) on 16 vCPUs (AMD EPYC), summing to 12 min.", "r²SCAN single point, 8 runs (spin-polarised): from 31 s (8 atoms, 2,185 k-points) to 3.6 min (48 atoms, 70 k-points, cell with vacuum) on 16 vCPUs (AMD EPYC), summing to 13 min.", "Together these used 7.8 vCPU-hours.", "These runs were for 5 cuts of its faces together."]}}